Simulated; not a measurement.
{"formula": "TiTa5Ru6", "space_group": "Immm", "property": "Bader charges", "method": {"name": "r²SCAN, with Bader's analysis of the density", "program": "our DFT code", "known_error": "In our tests on over 100 crystals, our DFT code's and VASP's mean charges of an element differed by 0.01 e in the median, and by about 0.3 e at most, in perchlorates, where our DFT code's match a calculation with all the electrons."}, "notes": ["Sites are numbered by element in the order of the structure's list, and are given only where an element's atoms differ by 0.05 e or more.", "A Bader charge is not an oxidation state: in a salt it's usually smaller, and in an alloy it also counts how the atoms share the space.", "Our own script averages the atoms' charges, and gives any maximum of the density on a bond between two like atoms of a non-metal or metalloid to those atoms.", "Electrons between the atoms, as in an electride, count as an atom's unless the density has a maximum there.", "The values leave out spin–orbit coupling."], "structure": {"cell": {"a": 4.322, "b": 6.719, "c": 12.794}, "sites": [["Ti", "2a", 0, 0, 0], ["Ta", "2d", 0.5, 0, 0.5], ["Ta", "4i", 0, 0, 0.3514], ["Ta", "4j", 0.5, 0, 0.1764], ["Ru", "4h", 0, 0.28, 0.5], ["Ru", "8l", 0, 0.232, 0.1671]], "relaxed_in": "r²SCAN", "starting_structure": "a calculated one from the Alexandria database"}, "values": {"mean_charges_e": {"Ti": 1.47, "Ta": 1.15, "Ru": -1.21}, "charges_of_unlike_sites_e": {"Ta1": 0.93, "Ta2": 1.15, "Ta3": 1.27}, "mean_basin_volumes_Å3": {"Ti": 8.9, "Ta": 13.6, "Ru": 18.2}}, "ground_state": {"method": "r²SCAN", "program": "our DFT code", "energy_above_hull_meV_per_atom": 34, "magnetic_order": "none"}, "run_times": {"this_property": ["Our DFT code, r²SCAN single point with Bader charges (12 atoms, 480 k-points): 68 s on 4 vCPUs (Intel Xeon)."]}}